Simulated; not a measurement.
{"formula": "Cs2NiTe2", "space_group": "Immm", "property": "relaxed structure and formation energy", "method": {"name": "r²SCAN+rVV10", "program": "dft"}, "notes": ["A learned potential took the relaxation's first steps, and DFT finished it. No distortion of lower symmetry was looked for, except any that an order of spins or orbitals brings, so the crystal may be unstable against one.", "The values with spin–orbit coupling rest on a further run, with no atom moved. All the others leave it out.", "The hull is built from a list of measured and predicted phases of these elements, in the same method. Most of those were relaxed by a learned potential and then loosely by DFT, which in a few left the potential's cell as it was.", "In our tests the cohesive energies of 22 transition metals missed by 0.4 eV per atom on average, and a compound carries its elements' errors in proportion.", "The formation energy is relative to bcc Cs, ferromagnetic fcc Ni and trigonal Te.", "Without spin–orbit coupling, a narrow gap in r²SCAN+rVV10 of a compound of Sb, Te, Hg or Tl can be too wide as well as too narrow."], "values": {"formation_energy_eV_per_atom": -0.824, "energy_above_hull_meV_per_atom": 59, "cohesive_energy_eV_per_atom": 3.12, "band_gap_eV": 0.75, "gap_is_direct": false, "least_direct_gap_eV": 1.1, "density_g_per_cm3": 5.33, "volume_Å3_per_atom": 36.15, "magnetic_order": "none", "formation_energy_with_spin_orbit_eV_per_atom": -0.819, "band_gap_with_spin_orbit_eV": 0.74, "least_direct_gap_with_spin_orbit_eV": 1.07, "dimensions_of_bonding": 3, "is_polar": false, "nearest_neighbours_Å": {"Ni–Te": 2.55, "Cs–Te": 3.8}, "neighbours": {"Cs": "6 Te (2 at 3.80 and 4 at 3.85 Å)", "Ni": "4 Te at 2.55 Å [NiTe₄ square, angles 81 to 99°]", "Te": "2 Ni at 2.55 Å (99° apart) and 6 Cs (2 at 3.80 and 4 at 3.85 Å)"}, "shortest_distances_of_other_pairs_Å": {"Cs–Cs": 3.88, "Ni–Ni": 3.88, "Cs–Ni": 3.93}, "lowest_mixture_of_other_formulas": [{"formula": "Cs2Te2", "space_group": "Pbam", "share_of_atoms": 0.8, "formation_energy_eV_per_atom": -1.103, "structure_is_from": "the Materials Project"}, {"formula": "Ni", "share_of_atoms": 0.2}], "energy_above_that_mixture_meV_per_atom": 59}, "structure": {"cell": {"a": 3.883, "b": 8.309, "c": 11.204}, "sites": [["Cs", "4i", 0, 0, 0.3053], ["Ni", "2b", 0, 0.5, 0.5], ["Te", "4g", 0, 0.1983, 0]], "relaxed_in": "r²SCAN+rVV10", "before_relaxation": {"source": "a calculated one from the Alexandria database", "space_group": "Immm", "cell": {"a": 3.956, "b": 8.417, "c": 11.424}, "sites": [["Cs", "4i", 0, 0, 0.3047], ["Ni", "2b", 0, 0.5, 0.5], ["Te", "4g", 0, 0.1954, 0]]}}, "notes_on_the_results": {"notes": ["Through its 4 Te, Ni shares edges with 2 Ni. That count leaves out Cs.", "Another structure of this formula, one built by analogy in space group C2/m, lies 19 meV per atom above the crystal.", "No lower state came from starting with parallel spins.", "The band gap is indirect, from Γ to a point near k = (0.27, 0.52, 0). The least direct gap lies at a point near k = (0.24, 0.49, 0). Here k is in the reciprocal axes of the conventional cell."], "on_the_method": {"known_error": "On compounds with a large volume per atom in our tests, it missed measured formation enthalpies by 0.06 eV per atom and volumes by 1.7% on average. Its competing phases and elements may have used any of our builds. Put on one zero, their energies agreed within 0.13 meV per atom in nine of ten, but about one magnetic run in fifty ended in another state."}}, "run_times": {"relaxation_and_ground_state": ["The learned potential PET-OMat, first guess at the structure, which DFT may not use (5 atoms): 10 s on 4 vCPUs (AMD EPYC).", "r²SCAN+rVV10 single point, 5 runs (5 atoms): from 6 s (81 k-points) to 21 s (320 k-points) on 4 vCPUs (Intel Xeon), summing to 63 s.", "r²SCAN+rVV10 relaxation (5 atoms, 135 k-points, 6 steps): 19 s on 4 vCPUs (Intel Xeon).", "r²SCAN+rVV10 relaxation (5 atoms, 288 k-points, 2 steps): 9 s on 16 vCPUs (Intel Xeon).", "r²SCAN+rVV10 single point with band energies, 3 runs (5 atoms, 135 k-points): from 8 s (bands at 26 k-points) to 18 s (bands at 149 k-points) on 4 vCPUs (Intel Xeon), summing to 37 s.", "r²SCAN+rVV10+SOC single point with band energies (5 atoms, 81 k-points, bands at 12 k-points): 13 s on 16 vCPUs (Intel Xeon).", "Together these used 14 vCPU-minutes."]}}